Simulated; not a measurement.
{"formula": "CuGa3As2Se2", "space_group": "P-4m2", "property": "Bader charges", "method": {"name": "r²SCAN, with Bader's analysis of the density", "program": "our DFT code", "known_error": "In our tests on over 100 crystals, our DFT code's and VASP's mean charges of an element differed by 0.01 e in the median, and by about 0.3 e at most, in perchlorates, where our DFT code's match a calculation with all the electrons."}, "notes": ["Sites are numbered by element in the order of the structure's list, and are given only where an element's atoms differ by 0.05 e or more.", "A Bader charge is not an oxidation state: in a salt it's usually smaller, and in an alloy it also counts how the atoms share the space.", "Our own script averages the atoms' charges, and gives any maximum of the density on a bond between two like atoms of a non-metal or metalloid to those atoms.", "The remaining notes are on the crystal's structure and ground state.", "r²SCAN puts Cu's and Ag's filled d levels too high, so such a compound's gap is typically 0.6 to 1.1 eV too narrow, and can close."], "structure": {"cell": {"a": 3.976, "c": 11.281}, "sites": [["Cu", "1a", 0, 0, 0], ["Ga", "1d", 0, 0, 0.5], ["Ga", "2f", 0.5, 0.5, 0.2484], ["As", "2g", 0, 0.5, 0.3737], ["Se", "2g", 0, 0.5, 0.8801]], "relaxed_in": "r²SCAN", "starting_structure": "a calculated one, made by putting other elements into a structure from the Materials Project or the Crystallography Open Database and relaxing it with the learned potential PET-OMat"}, "values": {"mean_charges_e": {"Cu": 0.41, "Ga": 0.86, "As": -0.76, "Se": -0.74}, "charges_of_unlike_sites_e": {"Ga1": 0.76, "Ga2": 0.91}, "mean_basin_volumes_Å3": {"Cu": 15.2, "Ga": 16.1, "As": 28.5, "Se": 28.9}}, "ground_state": {"method": "r²SCAN", "program": "our DFT code", "energy_above_hull_meV_per_atom": 9, "magnetic_order": "none"}, "run_times": {"this_property": ["Our DFT code, r²SCAN single point with Bader charges (8 atoms, 200 k-points): 9 s on 4 vCPUs (AMD EPYC)."]}}